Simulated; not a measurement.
{"formula": "TiTa5Nb6", "space_group": "Immm", "property": "orbital make-up of the electronic states", "method": {"name": "r²SCAN, with Löwdin's projections of the states", "program": "our DFT code", "known_error": "In our tests on 61 crystals, our DFT code and VASP agreed within 0.05 eV on a centre and 1 point on a share nine times in ten, but another choice of orbitals often changes a share by 10 to 60% of itself, and typically moves a centre by 0.1 eV, or by 0.3 for an early metal's d and 0.7 for a metal's p."}, "notes": ["Our DFT code projects the states on free atoms' orbitals, made orthogonal by Löwdin's method, and our own script averages over energy, so counts and shares are approximate.", "A shell's centre is the mean energy of the middle 80% of its filled states, over all its element's atoms, and its marks are the means around their 10% and 90% points. Its count includes its share of the bonds, so a formally empty shell has one too.", "Energies are from the Fermi level, and states are counted down to −17 eV. A shell may have gaps between its marks, so its centre is a mean and needn't be a level. Weight in a distant band can pull a mark far out, and the centre too.", "Densities of states are of both spins, and are converged to about 5%, except beside narrow peaks and in dips. Those at the Fermi level are averaged over about 0.1 eV, so beside a steep edge they take in its tail.", "The rest of the states lies in shells that aren't named, such as most elements' outer s, or in no orbital, as between the atoms. Most metals' empty p shells aren't projected on, so their neighbours' counts and shares take in part of that weight.", "These states are calculated without spin–orbit coupling, which would split Ta 5d."], "caution": "The crystal's structure or ground state is in some doubt; see the notes after the results.", "structure": {"cell": {"a": 4.664, "b": 6.607, "c": 13.987}, "sites": [["Ti", "2a", 0, 0, 0], ["Ta", "2d", 0.5, 0, 0.5], ["Ta", "4i", 0, 0, 0.3336], ["Ta", "4j", 0.5, 0, 0.1643], ["Nb", "4h", 0, 0.2477, 0.5], ["Nb", "8l", 0, 0.2509, 0.1676]], "relaxed_in": "r²SCAN", "starting_structure": "a calculated one from the Alexandria database"}, "values": {"filled_shells": {"Ti 3d": {"electrons_per_atom": 2.7, "centre_eV": -1.17, "lower_mark_eV": -3.0, "upper_mark_eV": -0.1}, "Ta 5d": {"electrons_per_atom": 4.0, "centre_eV": -1.63, "lower_mark_eV": -3.4, "upper_mark_eV": -0.3}, "Nb 4d": {"electrons_per_atom": 4.3, "centre_eV": -1.68, "lower_mark_eV": -3.5, "upper_mark_eV": -0.3}}, "states_at_the_fermi_level_per_eV_per_atom": 1.47, "mean_states_per_eV_per_atom_in_ranges_from_the_fermi_level": {"−1.5 to 0 eV": 1.54, "−0.3 to 0 eV": 1.74, "0 to 0.3 eV": 1.22, "0 to 1.5 eV": 0.68}, "shares_at_the_fermi_level_percent": {"Nb 4d": 42, "Ta 5d": 32, "Ti 3d": 10, "the rest": 15}, "states_at_the_fermi_level_per_eV_per_atom_of_its_element": {"Ti 3d": 1.86, "Ta 5d": 1.13, "Nb 4d": 1.25}}, "ground_state": {"method": "r²SCAN", "program": "our DFT code", "energy_above_hull_meV_per_atom": 26, "magnetic_order": "ferromagnetic", "kind_of_order_is_decided_in_this_method": false}, "notes_on_the_results": {"notes": ["Within 1.5 eV of the Fermi level the density of states, per eV and atom and averaged over about 0.1 eV, is highest (1.79) at the lower end of that range. Within 1.5 eV of the Fermi level it is lowest (0.34) at +1.20 eV.", "The remaining notes are on the crystal's structure and ground state.", "The magnetic order is undecided, since the lowest states are too close to rank with confidence. DFT often gives a metal weak moments that the real one lacks, so this one's may not be real."]}, "run_times": {"this_property": ["Our DFT code, r²SCAN single point with density of states, 3 runs (12 atoms, 15×15×15 k-mesh for the density of states, spin-polarised): from 2.4 min (8×8×8 k-mesh) to 5.7 min (12×12×12 k-mesh) on 16 vCPUs (AMD EPYC), summing to 13 min."]}}